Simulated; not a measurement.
{"formula": "Ca2TiSnSi2O10", "space_group": "P-1", "property": "point defect", "of": {"defect": "interstitial H"}, "method": {"name": "HSE06 supercell at one k-point, with the atoms held where r²SCAN left them after a search in PBEsol, and corrected for its size", "program": "VASP 6.6.1, with our DFT code for the band gap and the permittivities, and pydefect 0.10.1 for the correction"}, "notes": ["Charges from +1 to −1 were calculated, in a supercell of 80 atoms whose images lie 10.1 Å apart. There, at one mean-value k-point, away from Γ, VASP relaxed eleven defect structures with PBEsol, and then, with r²SCAN, the best at each charge that the defect held. A relaxation stops, often at its first step in the second functional, once it is predicted to gain under 4 meV more in the first or 8 meV in the second, and that gain is counted. One that runs out of steps may have up to 50 meV left. The size correction (after Kumagai and Oba) uses a static permittivity of 11 to 21 by axis.", "Only its likeliest places were calculated, so a lower one may have been missed. Only the nearest neighbours are listed, so longer bonds may be left out.", "In such a compound of Ti, HSE06's gap may be too wide as well as too narrow, and the levels' depths err with it.", "The remaining notes are on the crystal's structure and ground state.", "In a wide-gap oxide of Ti, V, Nb, Ta, Mo or W, the gap in r²SCAN is typically 0 to 15% below the measured edge of absorption, by our tests."], "structure": {"cell": {"a": 5.462, "b": 5.534, "c": 7.132, "alpha": 104.47, "beta": 103.35, "gamma": 106.02}, "sites": [["Ca", "2i", 0.3334, 0.6666, 0.2245], ["Ti", "1a", 0, 0, 0], ["Sn", "1b", 0, 0, 0.5], ["Si", "2i", 0.3211, 0.6837, 0.7513], ["O", "2i", 0.0799, 0.9243, 0.2405], ["O", "2i", 0.1001, 0.6843, 0.8735], ["O", "2i", 0.2682, 0.3871, 0.5994], ["O", "2i", 0.3222, 0.8879, 0.6206], ["O", "2i", 0.386, 0.2418, 0.0783]], "relaxed_in": "r²SCAN", "starting_structure": "a calculated one from the Materials Project"}, "values": {"host_band_gap_eV": 5.05, "stable_charges": [1, 0], "further_charges_may_be_stable": true, "transition_levels": [{"charges": "+1/0", "above_valence_band_eV": 3.94, "below_conduction_band_eV": 1.11}]}, "ground_state": {"method": "r²SCAN", "program": "our DFT code", "energy_above_hull_meV_per_atom": 1, "magnetic_order": "none"}, "notes_on_the_results": {"notes": ["VASP then ran HSE06 on two of the defect's structures and on the perfect cell, with the atoms held. Those are the states that were stable in r²SCAN or might become so, and the hybrid hasn't tested any other charge. The valence-band top is the perfect cell's highest level, moved by r²SCAN's step from its k-point to the true top, and the gap of 5.0 eV is HSE06's by our DFT code. These values leave out spin–orbit coupling, which hardly changes the ground state's gap.", "As the Fermi level rises through the gap, the defect's charge goes from +1 to 0. (+1/0) lies 3.94 eV above the valence-band top and 1.11 eV below the conduction-band bottom. No negative state was found to be stable in the gap (but no starting structure put a second electron into the first one's distortion).", "Counting from the valence-band top, the study from r²SCAN's energies, in the same gap, has (+1/0) at 3.71 eV. That study's energy at a charge of 0 isn't plain r²SCAN's, whose self-interaction tends to spread a carrier. The trapped electron's energy is taken from its orbital, as calculated in the same structure without that carrier.", "At a charge of +1, it has 1 O at 1.00 Å. At a charge of 0, with one unpaired electron and 94% of the atoms' spin on one Ti, it has 1 O at 0.99 Å.", "With self-interaction taken out, the study in r²SCAN traps an electron 1.33 eV from the conduction-band bottom, at a charge of 0. Methods can differ by half an eV or more on such a carrier, even on one structure."], "on_the_method": {"known_error": "This sort of defect wasn't checked systematically, but donors' levels deeper than 0.1 eV were 0.3 eV from measured ones on average, and anion vacancies' 0.5 eV."}}, "run_times": {"this_property": ["Our DFT code, r²SCAN single point (16 atoms, 60 k-points): 14 s on 4 vCPUs (Intel Xeon).", "Our DFT code, HSE06 single point with band energies (16 atoms, 36 k-points, bands at 6 k-points): 74 s on 16 vCPUs (AMD EPYC).", "Our DFT code, r²SCAN single point with band energies (16 atoms, 120 k-points, bands at 4 k-points): 10 s on 16 vCPUs (AMD EPYC).", "Our DFT code, r²SCAN DFPT Γ-point phonons, permittivity and Born charges with their ground state (16 atoms, 60 k-points, further k-points of its own for the field's response): 32 s on 16 vCPUs (AMD EPYC).", "pydefect, finite-size charge corrections, 16 runs: 2 to 5 s each on 4 vCPUs (AMD EPYC), summing to 45 s.", "Its runs, timed or not, include those on the perfect crystal, and the semilocal search for the defect's structures."]}}